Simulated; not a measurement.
{"formula": "Ba2SrPbS4", "space_group": "Imma", "property": "spin–orbit splittings at the band edges", "method": {"name": "r²SCAN with spin–orbit coupling", "program": "dft", "known_error": "In our tests on 11 semiconductors with no atom heavier than tellurium, r²SCAN's split-off energies were typically 5% under the measured ones (in Carrier and Wei, arXiv:cond-mat/0403409), while its gaps are usually too narrow, and its spin splittings have had only one test against measurement (Sakano et al., arXiv:1205.3005)."}, "notes": ["The bands, and so the gap, were made self-consistent with spin–orbit coupling, with no atom moved.", "The crystal has an inversion, which with time reversal keeps every level twofold, so no band's spins are split.", "Coordinates of k are in the reciprocal axes of the conventional cell.", "The remaining notes are on the crystal's structure and ground state.", "The gap in r²SCAN+rVV10 is typically 20 to 30% too narrow, by our tests."], "structure": {"cell": {"a": 8.735, "b": 8.765, "c": 12.369}, "sites": [["Ba", "4a", 0, 0, 0], ["Ba", "4c", 0.25, 0.25, 0.25], ["Sr", "4d", 0.25, 0.25, 0.75], ["Pb", "4b", 0, 0, 0.5], ["S", "8h", 0, 0.0098, 0.7459], ["S", "8i", 0.2422, 0.25, 0.505]], "relaxed_in": "r²SCAN+rVV10", "starting_structure": "a calculated one from the Alexandria database"}, "values": {"r²SCAN_gap_without_the_coupling_eV": 2.45, "r²SCAN_gap_with_the_coupling_eV": 2.43, "valence_top_at": "zone-boundary point k = (0.5, 0, 0.5)", "conduction_bottom_at": "Γ", "valence_spin_splitting_meV": 0, "valence_spin_splitting_coefficient_α_eV_Å": 0, "conduction_spin_splitting_meV": 0, "conduction_spin_splitting_coefficient_α_eV_Å": 0}, "ground_state": {"method": "r²SCAN+rVV10", "program": "dft", "energy_above_hull_meV_per_atom": 18, "magnetic_order": "none"}, "notes_on_the_results": {"notes": ["Without the coupling, the conduction edge at Γ has three levels within 147 meV. With it, the second pair of levels there lies 133 meV higher than the first, and the third 150 meV higher. The closest fit to one threefold level has a split-off energy of 12 meV. That doesn't count as a value, since unrelated levels can fit so small an energy by chance.", "Without the coupling, the valence edge isn't a threefold level that lies clear of the other bands, so it gets no split-off energy."]}, "run_times": {"this_property": ["r²SCAN single point, 2 runs (16 atoms): 12 s (3×3×3 k-mesh) and 15 s (72 k-points) on 4 vCPUs (Intel Xeon).", "r²SCAN single point with band energies, 2 runs (16 atoms, 3×3×3 k-mesh): 8 s (bands at 56 k-points) and 15 s (bands at 37 k-points) on 16 vCPUs.", "r²SCAN+SOC single point with band energies (16 atoms, 3×3×3 k-mesh, with a search for the band edges over many further k-points): 30 s on 16 vCPUs (Intel Xeon).", "Together these used 16 vCPU-minutes."]}}